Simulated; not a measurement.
{"formula": "Er2Rh3Si", "space_group": "R-3m", "property": "surface energy and work function", "of": {"face": "(0 0 0 1)", "terminations": ["Si, with Er at 0.42 Å beneath it as cut", "Er, with 3 Rh at 1.49 Å beneath it as cut"]}, "method": {"name": "r²SCAN on a slab", "program": "our DFT code", "known_error": "In our r²SCAN tests, work functions were 0.2 eV too low on average and up to 0.7 (37 faces of 16 crystals), and five elements' mean surface energies within 21% of measurement; compounds' are untested."}, "notes": ["The surface stress is rough: in our test on one face of a metal, it went from 0.8 to 1.9 N/m with the mesh and the thickness.", "The cut breaks 22.7 Er–Rh (2.82 Å), 11.4 Er–Er (3.30 Å), 11.4 Er–Si (3.22 Å) and 11.4 Rh–Si (2.49 Å) bonds per nm², for the two new faces together.", "The slab's two sides differ, so its energy and stress are their means, and any pair of numbers is in the order of the terminations.", "The slab is bare and stoichiometric. A learned potential (PET-OMat) chose its cut and starting positions, from which r²SCAN relaxed it, with its middle held. A reconstruction may have been missed, and no other thickness was tried.", "The remaining notes are on the crystal's structure and ground state.", "Er is calculated as trivalent, with its 4f electrons held in the core, so their moment and levels are left out. Its PAW file is pslibrary's, regenerated with an added f projector that was set by agreement with VASP."], "structure": {"cell": {"a": 5.521, "c": 11.462}, "sites": [["Er", "6c", 0, 0, 0.3701], ["Rh", "9d", 0.5, 0, 0.5], ["Si", "3a", 0, 0, 0]], "relaxed_in": "r²SCAN", "starting_structure": "a calculated one from the Materials Project", "slab": {"atoms": 24, "thickness_A": 15.3, "surface_cell": {"a": 5.52, "b": 5.52, "gamma": 120.0}}}, "values": {"mean_surface_energy_J_per_m2": 2.0, "work_function_eV": [3.53, 2.55], "mean_tensile_surface_stress_averaged_over_directions_N_per_m": 3.7, "outer_atoms_move_out_from_slab_middle_A": [{"Si": -0.24}, {"Er": -0.16}]}, "ground_state": {"method": "r²SCAN", "program": "our DFT code", "energy_above_hull_meV_per_atom": 10, "magnetic_order_without_4f_moments": "none"}, "notes_on_the_results": {"notes": ["Another cut of this face gives 1.99 J/m²."]}, "run_times": {"this_property": ["The learned potential PET-OMat, first guess at the structure, which DFT may not use (6 atoms): 19 s on 4 vCPUs (Intel Xeon).", "The learned potential PET-OMat, screening and relaxations of candidate slabs, 3 runs (at most 112 atoms): from 50 s (1 face) to 2.4 min (12 faces) on 16 vCPUs (AMD EPYC), summing to 4.3 min.", "Our DFT code, r²SCAN relaxation in a fixed cell, 6 runs (cell with vacuum): from 40 s (24 atoms, 49 k-points, 6 steps) to 4.2 min (48 atoms, 28 k-points, 7 steps) on 16 vCPUs, summing to 10 min.", "Our DFT code, r²SCAN single point, 9 runs: from 19 s (24 atoms, 100 k-points, cell with vacuum) to 2.0 min (48 atoms, 66 k-points, cell with vacuum) on 16 vCPUs, summing to 8.4 min.", "Our DFT code, r²SCAN single point, 3 runs (6 atoms): from 38 s (1,700 k-points) to 69 s (1,980 k-points) on 4 vCPUs (AMD EPYC), summing to 2.5 min.", "Together these used 6.3 vCPU-hours.", "These runs were for 6 cuts of its faces together."]}}